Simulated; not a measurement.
{"material": "IrSn₂ on InGaAs₂(001)", "family": "metallic compounds on III–V and II–VI semiconductors", "design": {"semiconductor": "InGaAs2", "face": "(001)", "contact": "IrSn2"}, "name": "IrSn₂ on InGaAs₂(001)", "semiconductor": "InGaAs2", "semiconductor_face": "(001)", "contact": "IrSn2", "contact_structure": "relaxed from COD 9009019", "contact_space_group": "Fm-3m", "spin": "none, so any magnetic order is left out", "terminating_element": null, "segregated_element": null, "method": "Periodic cells of alternating semiconductor and contact, each with two interfaces and its own orientation of the contact, which takes the strain. The learned potential PET-MAD chose each cell's endings and arrangement. Our DFT code then relaxed all but the semiconductor's middle in r²SCAN (with that build's own PAW datasets, at 570 eV). That build's own runs of the bulk crystals set its energies and levels against tables of the crystals' lattices, energies of formation and HSE06 band edges. Those tables and the comparison with measurements were made beforehand, with older builds of our DFT code. The potential searched the cell twice, on slabs with 6 and with 12 Å of the contact, and the first structure was kept unless the second was over 0.02 J/m² lower by that potential. A barrier joins r²SCAN's Fermi level to the bulk's HSE06 band edges through the electrostatic potential in that middle, with spin–orbit coupling in the valence edge. It and the interface energy are means of the cell's two interfaces. The interface energy is against the bulk semiconductor and the strained contact, whose strain energy is the learned potential's, at the chemical potentials given, which are in the middle of any range that is left free, and against the pure element for any added atoms. That with no reservoir has each cell at the potentials that favour it least, of those that the two crystals allow with the difference between the two mixed elements held as given. A relaxation has settled once its forces are under 0.12 eV/Å and the next step promises under 0.03 eV, or once they are under 0.35 eV/Å and two steps have gained under 0.03 eV.", "check_against_measurements": {"summary": "This method failed its comparison with measurements on such contacts. Against 47 published barriers of cleanly laid contacts on III–V crystals, nearly all pure metals and two on an antimony-covered face, it was 0.30 eV off (root mean square), and 0.19 eV too low on average. The difference between two contacts on one crystal was 0.22 eV off, which is worse than the 0.17 eV of predicting none, though the difference between two semiconductors under one metal did beat that. These compounds, the ordered alloys and interface energies are unchecked. So these values are this method's, and aren't known to be a real contact's.", "properties": {}}, "notes": ["with one cell, the barrier is that of the arrangement found, and another search could give a different one", "arsenic's chemical potential is against its layers as r²SCAN relaxed them, which lie much further apart than in grey arsenic", "every interface is clean and at 0 K; the search lets the outer 3 to 4 Å of each crystal mix, which for a reactive metal can take up most or all of the contact, as that may be only 11 Å thick", "the search is short and can miss the lowest arrangement, and the barriers have no image lowering or band bending", "the k-mesh is shifted to leave out the zone's centre, so states at a band's very edge aren't sampled; a negative barrier means that the Fermi level lies in the band, and its size is rough", "VASP supplied the band edges' small steps from the k-mesh to the true extrema, and the spin–orbit shift", "the two mixed elements' chemical potentials differ as the energies of formation of InAs and GaAs do, or as nearly as the contact allows", "InGaAs₂ is an ordered crystal, which stands for the alloy with equal parts"], "caution": "Some of these results are doubtful; see the notes after them.", "electron_barrier_eV": 0.09, "hole_barrier_eV": 0.43, "hse06_band_gap_eV": 0.52, "interface_energy_J_per_m2": 0.89, "interface_energy_with_no_reservoir_J_per_m2": 1.27, "values_are": "means over the cells", "cells_without_a_result": 0, "barrier_standard_error_eV": 0.14, "barrier_standard_error_is": "from the 0.14 eV by which such a contact's cells usually scatter", "chemical_potentials_against_the_elements_eV": {"In": -0.36, "Ga": -0.49, "As": -0.36, "Ir": -0.57, "Sn": -0.29}, "cells": [{"contact_face": "(100)", "contact_strains_percent": [3.2, 3.2], "area_angstrom2": 86.3, "formula": "As40Ga20In25Ir16Sn40", "electron_barrier_eV": 0.09, "hole_barrier_eV": 0.43, "interface_energy_J_per_m2": 0.89, "k_mesh": [4, 4, 1], "largest_force_eV_per_angstrom": 0.06, "relaxation_settled": true, "thickest_mixed_layer_angstrom": 0.0, "contact_atoms": 56, "contact_atoms_over_3.6_angstrom_from_the_semiconductors": 40, "structure_from_the_learned_potential": {"lattice_angstrom": [[4.154, 8.308, 0.0], [-8.308, 4.154, 0.0], [-1.0, 3.104, 40.955]], "species": ["Sn", "Sn", "Sn", "Sn", "Sn", "Sn", "Sn", "Sn", "Ir", "Ir", "Ir", "Ir", "Sn", "Sn", "Sn", "Sn", "Sn", "Sn", "Sn", "Sn", "In", "In", "In", "In", "In", "As", "As", "As", "As", "As", "Ga", "Ga", "Ga", "Ga", "Ga", "As", "As", "As", "As", "As", "In", "In", "In", "In", "In", "As", "As", "As", "As", "As", "Ga", "Ga", "Ga", "Ga", "Ga", "As", "As", "As", "As", "As", "In", "In", "In", "In", "In", "As", "As", "As", "As", "As", "Ga", "Ga", "Ga", "Ga", "Ga", "As", "As", "As", "As", "As", "In", "In", "In", "In", "In", "As", "As", "As", "As", "As", "Ga", "Ga", "Ga", "Ga", "Ga", "As", "As", "As", "As", "As", "In", "In", "In", "In", "In", "Sn", "Sn", "Sn", "Sn", "Sn", "Sn", "Sn", "Sn", "Ir", "Ir", "Ir", "Ir", "Sn", "Sn", "Sn", "Sn", "Sn", "Sn", "Sn", "Sn", "Ir", "Ir", "Ir", "Ir", "Sn", "Sn", "Sn", "Sn", "Sn", "Sn", "Sn", "Sn", "Ir", "Ir", "Ir", "Ir"], "cartesian_positions_angstrom": [[2.026, 9.352, -15.804], [-2.112, 11.395, -15.799], [1.05, 2.042, -15.789], [3.016, 6.241, -15.784], [-0.043, 5.212, -15.776], [-4.196, 7.237, -15.773], [-3.102, 4.121, -15.781], [-1.139, 8.319, -15.773], [-1.009, 3.092, -14.252], [-3.23, 9.352, -14.234], [-5.138, 5.115, -14.22], [0.906, 7.333, -14.208], [2.173, 9.271, -12.722], [3.075, 6.348, -12.726], [1.004, 1.963, -12.727], [-2.254, 11.5, -12.724], [-0.046, 5.175, -12.687], [-4.166, 7.247, -12.686], [-3.074, 4.059, -12.618], [-1.159, 8.38, -12.609], [-2.084, 6.211, -10.493], [-1.951, 10.174, -10.222], [-2.203, 2.29, -10.214], [-6.266, 6.915, -10.173], [2.117, 5.599, -10.138], [-0.028, 6.267, -8.736], [-4.14, 6.203, -8.741], [-0.052, 2.154, -8.682], [-4.088, 10.324, -8.67], [-0.003, 10.391, -8.542], [-4.178, 4.21, -7.262], [-4.11, 8.261, -7.288], [0.004, 0.009, -7.35], [-0.04, 4.209, -7.288], [0.021, 8.264, -7.262], [-6.255, 4.169, -5.933], [2.08, 4.154, -5.947], [2.105, 8.296, -5.936], [-2.094, 4.167, -5.912], [-2.056, 8.295, -5.909], [-2.077, 10.385, -4.323], [-6.231, 6.231, -4.323], [2.077, 6.231, -4.323], [-2.077, 2.077, -4.323], [-2.077, 6.231, -4.323], [-4.154, 2.077, -2.726], [-4.154, 6.231, -2.726], [-4.154, 10.385, -2.726], [-0.0, 2.077, -2.726], [-0.0, 6.231, -2.726], [-4.154, 4.154, -1.363], [-4.154, 8.308, -1.363], [0.0, 0.0, -1.363], [-0.0, 4.154, -1.363], [-0.0, 8.308, -1.363], [-6.231, 4.154, 0.0], [2.077, 4.154, 0.0], [2.077, 8.308, 0.0], [-2.077, 4.154, 0.0], [-2.077, 8.308, 0.0], [-2.077, 10.385, 1.597], [-6.231, 6.231, 1.597], [2.077, 6.231, 1.597], [-2.077, 2.077, 1.597], [-2.077, 6.231, 1.597], [-4.154, 2.077, 3.195], [-4.154, 6.231, 3.195], [-4.154, 10.385, 3.195], [-0.0, 2.077, 3.195], [-0.0, 6.231, 3.195], [-4.154, 4.154, 4.557], [-4.154, 8.308, 4.557], [0.0, 0.0, 4.557], [-0.0, 4.154, 4.557], [-0.0, 8.308, 4.557], [-6.229, 4.158, 5.927], [2.077, 4.148, 5.934], [2.075, 8.293, 5.927], [-2.08, 4.126, 5.922], [-2.074, 8.326, 5.922], [-2.081, 6.226, 7.472], [-2.108, 2.05, 7.531], [-2.052, 10.402, 7.532], [-6.246, 6.228, 7.537], [2.085, 6.223, 7.537], [-4.131, 6.242, 9.095], [-0.029, 6.202, 9.094], [-0.032, 2.039, 9.136], [-4.128, 10.403, 9.135], [-0.002, 10.377, 9.175], [-4.096, 8.317, 10.451], [-0.06, 4.125, 10.452], [-4.098, 4.202, 10.489], [-0.056, 8.242, 10.488], [-4.156, 12.451, 10.548], [-6.233, 8.294, 11.726], [-6.16, 4.202, 11.875], [2.005, 8.228, 11.878], [-2.112, 8.268, 11.942], [-2.043, 4.163, 11.944], [-1.429, 10.406, 13.352], [-2.738, 2.022, 13.35], [1.84, 6.081, 13.413], [-6.024, 6.348, 13.409], [-2.09, 6.216, 13.699], [-4.239, 7.159, 15.809], [0.064, 5.253, 15.809], [-3.124, 4.136, 15.876], [-1.044, 8.28, 15.879], [-7.345, 6.092, 15.915], [-2.223, 11.403, 15.916], [-5.135, 10.481, 15.918], [-1.953, 1.013, 15.919], [-3.195, 9.223, 17.407], [-0.975, 3.184, 17.413], [-5.214, 5.089, 17.431], [1.048, 7.319, 17.438], [-4.185, 7.184, 18.969], [0.015, 5.226, 18.97], [-3.097, 4.131, 18.967], [-1.071, 8.282, 18.969], [-2.106, 11.338, 18.978], [-2.062, 1.069, 18.979], [-5.216, 10.353, 18.998], [-7.257, 6.213, 18.994], [-0.004, 10.36, 20.506], [-4.157, 12.437, 20.504], [-2.083, 6.208, 20.524], [-6.236, 8.286, 20.529], [-3.12, 4.126, 22.063], [-7.281, 6.206, 22.074], [-1.041, 8.286, 22.074], [-5.199, 10.367, 22.085], [-2.079, 11.402, 22.076], [2.073, 9.323, 22.075], [-4.158, 7.252, 22.075], [-0.008, 5.171, 22.074], [1.034, 7.248, 23.646], [-3.116, 9.328, 23.63], [-1.044, 3.09, 23.649], [-5.196, 5.17, 23.624]]}, "structure_relaxed_in_r2scan": {"lattice_angstrom": [[4.154, 8.308, 0.0], [-8.308, 4.154, 0.0], [-1.001, 3.106, 40.983]], "species": ["Sn", "Sn", "Sn", "Sn", "Sn", "Sn", "Sn", "Sn", "Ir", "Ir", "Ir", "Ir", "Sn", "Sn", "Sn", "Sn", "Sn", "Sn", "Sn", "Sn", "In", "In", "In", "In", "In", "As", "As", "As", "As", "As", "Ga", "Ga", "Ga", "Ga", "Ga", "As", "As", "As", "As", "As", "In", "In", "In", "In", "In", "As", "As", "As", "As", "As", "Ga", "Ga", "Ga", "Ga", "Ga", "As", "As", "As", "As", "As", "In", "In", "In", "In", "In", "As", "As", "As", "As", "As", "Ga", "Ga", "Ga", "Ga", "Ga", "As", "As", "As", "As", "As", "In", "In", "In", "In", "In", "As", "As", "As", "As", "As", "Ga", "Ga", "Ga", "Ga", "Ga", "As", "As", "As", "As", "As", "In", "In", "In", "In", "In", "Sn", "Sn", "Sn", "Sn", "Sn", "Sn", "Sn", "Sn", "Ir", "Ir", "Ir", "Ir", "Sn", "Sn", "Sn", "Sn", "Sn", "Sn", "Sn", "Sn", "Ir", "Ir", "Ir", "Ir", "Sn", "Sn", "Sn", "Sn", "Sn", "Sn", "Sn", "Sn", "Ir", "Ir", "Ir", "Ir"], "cartesian_positions_angstrom": [[2.036, 9.359, -15.808], [-2.112, 11.384, -15.806], [1.043, 2.059, -15.794], [3.021, 6.226, -15.794], [-0.034, 5.22, -15.807], [-4.196, 7.234, -15.804], [-3.1, 4.129, -15.8], [-1.124, 8.305, -15.793], [-1.016, 3.129, -14.254], [-3.219, 9.316, -14.242], [-5.148, 5.111, -14.227], [0.925, 7.332, -14.199], [2.189, 9.288, -12.732], [3.117, 6.416, -12.708], [0.97, 1.881, -12.71], [-2.278, 11.485, -12.737], [-0.044, 5.196, -12.728], [-4.172, 7.228, -12.722], [-3.066, 4.111, -12.624], [-1.163, 8.333, -12.612], [-2.088, 6.205, -10.468], [-1.943, 10.152, -10.216], [-2.21, 2.327, -10.207], [-6.264, 6.908, -10.176], [2.113, 5.583, -10.146], [-0.028, 6.263, -8.728], [-4.139, 6.207, -8.728], [-0.052, 2.142, -8.675], [-4.091, 10.332, -8.664], [-0.002, 10.388, -8.512], [-4.181, 4.209, -7.256], [-4.107, 8.267, -7.285], [0.002, 0.007, -7.341], [-0.046, 4.2, -7.287], [0.024, 8.261, -7.256], [-6.258, 4.169, -5.925], [2.077, 4.155, -5.946], [2.106, 8.296, -5.928], [-2.101, 4.167, -5.905], [-2.052, 8.296, -5.903], [-2.077, 10.385, -4.323], [-6.231, 6.231, -4.323], [2.077, 6.231, -4.323], [-2.077, 2.077, -4.323], [-2.077, 6.231, -4.323], [-4.154, 2.077, -2.726], [-4.154, 6.231, -2.726], [-4.154, 10.385, -2.726], [0.0, 2.077, -2.726], [0.0, 6.231, -2.726], [-4.154, 4.154, -1.363], [-4.154, 8.308, -1.363], [0.0, 0.0, -1.363], [0.0, 4.154, -1.363], [0.0, 8.308, -1.363], [-6.231, 4.154, 0.0], [2.077, 4.154, 0.0], [2.077, 8.308, 0.0], [-2.077, 4.154, 0.0], [-2.077, 8.308, 0.0], [-2.077, 10.385, 1.597], [-6.231, 6.231, 1.597], [2.077, 6.231, 1.597], [-2.077, 2.077, 1.597], [-2.077, 6.231, 1.597], [-4.154, 2.077, 3.195], [-4.154, 6.231, 3.195], [-4.154, 10.385, 3.195], [0.0, 2.077, 3.195], [0.0, 6.231, 3.195], [-4.154, 4.154, 4.557], [-4.154, 8.308, 4.557], [0.0, 0.0, 4.557], [0.0, 4.154, 4.557], [0.0, 8.308, 4.557], [-6.229, 4.158, 5.919], [2.077, 4.15, 5.929], [2.074, 8.295, 5.919], [-2.081, 4.127, 5.914], [-2.074, 8.328, 5.914], [-2.078, 6.227, 7.467], [-2.111, 2.051, 7.53], [-2.047, 10.401, 7.531], [-6.243, 6.226, 7.534], [2.086, 6.226, 7.534], [-4.129, 6.248, 9.083], [-0.028, 6.196, 9.083], [-0.032, 2.037, 9.121], [-4.126, 10.407, 9.122], [-0.002, 10.376, 9.172], [-4.097, 8.321, 10.442], [-0.058, 4.121, 10.441], [-4.106, 4.207, 10.484], [-0.049, 8.235, 10.488], [-4.155, 12.453, 10.537], [-6.232, 8.293, 11.687], [-6.172, 4.202, 11.86], [2.017, 8.234, 11.865], [-2.109, 8.271, 11.928], [-2.048, 4.162, 11.925], [-1.419, 10.41, 13.353], [-2.743, 2.027, 13.356], [1.828, 6.072, 13.395], [-5.986, 6.357, 13.396], [-2.083, 6.214, 13.665], [-4.192, 7.157, 15.808], [0.024, 5.257, 15.807], [-3.103, 4.139, 15.912], [-1.06, 8.28, 15.919], [-7.329, 6.064, 15.924], [-2.28, 11.448, 15.895], [-5.139, 10.502, 15.922], [-1.88, 0.977, 15.897], [-3.189, 9.247, 17.403], [-0.974, 3.172, 17.407], [-5.174, 5.111, 17.439], [1.017, 7.304, 17.426], [-4.163, 7.198, 18.982], [0.013, 5.223, 18.984], [-3.087, 4.124, 18.992], [-1.068, 8.286, 18.992], [-2.084, 11.349, 18.98], [-2.076, 1.054, 18.984], [-5.219, 10.364, 18.994], [-7.248, 6.214, 18.993], [-0.004, 10.361, 20.481], [-4.154, 12.442, 20.466], [-2.073, 6.203, 20.496], [-6.23, 8.285, 20.476], [-3.118, 4.133, 22.093], [-7.275, 6.204, 22.084], [-1.032, 8.279, 22.084], [-5.195, 10.37, 22.075], [-2.08, 11.404, 22.074], [2.076, 9.334, 22.083], [-4.157, 7.244, 22.085], [0.013, 5.168, 22.095], [1.04, 7.25, 23.691], [-3.116, 9.326, 23.67], [-1.04, 3.091, 23.703], [-5.196, 5.168, 23.689]]}}], "notes_on_the_results": {"notes": ["at electron barriers under 0.17 eV the Fermi level is inside r²SCAN's own conduction band, whose electrons may hold the barrier up", "the search could add or remove atoms at the chemical potentials given, as if from a reservoir, and the interface energy includes what that gained; had the two crystals been their only source, with pure elements left over or the alloy's proportions shifted, the same cells would give 1.27 J/m², or less if those elements reacted in turn", "along (001) this ordered alloy is a stack of pure planes, and the search tried only three of each face's four endings, so which parent compound's layer meets the contact, and a surplus of up to a plane, may come from that limit or from only a slight preference", "the calculated gap is 0.2 to 0.4 eV narrower than the measured one"]}, "run_times": ["structure search with the learned potential PET-MAD (142 atoms): 673 s on 16 vCPUs (AMD EPYC).", "structure search with the learned potential PET-MAD (141 atoms): 924 s on 16 vCPUs (AMD EPYC).", "r²SCAN relaxation of a contact's cell in our DFT code (141 atoms): 159 s on 32 vCPUs (Intel Xeon).", "r²SCAN single point of a contact's cell in our DFT code (141 atoms): 378 s on 60 vCPUs (Intel Xeon).", "r²SCAN single point of the bulk semiconductor in our DFT code (4 atoms): 14 s on 16 vCPUs (Intel Xeon).", "r²SCAN single points of the bulk references in our DFT code, 4 runs (1 to 4 atoms): 5 to 32 s each on 8 vCPUs (AMD EPYC, Intel Xeon).", "r²SCAN single points of the bulk references in our DFT code, 3 runs (1 to 4 atoms): 5 to 7 s each on 16 vCPUs (AMD EPYC)."]}